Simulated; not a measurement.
{"material": "amorphous SiO₂/largely crystalline HfO₂ with an oxide layer of 50% U and 50% Zr", "family": "dipole layers between amorphous silica and largely crystalline hafnia", "design": {"dopant": "U", "codopant": "Zr", "share": 50}, "added_cations_1e14_per_cm2": {"U": 3.63, "Zr": 3.63}, "method": "Learned potentials made this structure. NEP89 quenched the two films, and PET-MAD relaxed them, and then, with every mass set to 25 u, melted the middle of the stack at 5000 K, held it at 3200 K for 4.5 ps, cooled it to 1400 K in 9 ps and then to 100 K, and relaxed it. r²SCAN at 500 eV (PAW, Γ point, dipole correction) then relaxed it for up to 12 steps, towards 0.12 eV/Å. Atoms tagged 0 stayed where the potentials put them, and those tagged 2 moved as one body. The undoped stacks' and crystalline oxides' values were calculated beforehand in the DFT code, with the same PAW files. A threshold shift is the vacuum step of a blank, which is the same stack with a layer of HfO₂, less this stack's.", "check_against_measurements": "This method missed its check: for six elements, differences between mean shifts were 0.32 V off, where 0.25 was allowed and predicting no change gives 0.44. That supports a large change's direction, and not its size. The other quantities are unchecked. No measured shift was compared for U. No measured shift was compared for Zr.", "limits": "There is no silicon channel, gate metal or fixed charge, and the layer was put at the interface by hand. The potentials have no explicit long-range electrostatics. PET-MAD's energies favour large dipoles more than r²SCAN's do, so it probably exaggerates differences between layers. The slab's free faces can set its gap. The melt's height is fixed by an assumed volume for each oxide, which the added thickness mostly repeats.", "note": "This is one small glass. Its step scatters from glass to glass by 0.6 to 1.2 V, depending on the layer, so only the mean of many is a prediction. A state's shares are as the DFT code divides it among the atoms, and another division would give other shares.", "zero_of_the_shifts": "The blank only adds HfO₂ to HfO₂, which should shift nothing, yet its vacuum step lies 0.26 ± 0.05 V from that of the stack with no layer, for an unknown cause. So the zero of these shifts is unsure by about that much, and those from the blank were mostly more negative than the measured ones. This layer's mean shift is negative from the blank and positive from the stack with no layer, so the calculation doesn't show which way it moves a threshold.", "threshold_shift_of_all_cells_V": {"mean": -0.184, "standard_error": 0.067, "cells": 123, "mean_from_the_stack_with_no_layer": 0.084}, "r2SCAN": {"vacuum_step_hafnia_less_silica_eV": -1.461, "slab_gap_eV": 1.835, "highest_filled_state_shares": {"O": 0.81, "Si": 0.01, "Hf": 0.0, "Zr": 0.01, "U": 0.17}, "lowest_empty_state_shares": {"O": 0.1, "Si": 0.0, "Hf": 0.0, "Zr": 0.0, "U": 0.9}, "threshold_shift_V": -0.184, "largest_force_left_eV_per_angstrom": 0.089, "dopants": {"U": {"effective_coordination_number": 4.12, "oxygen_bond_angstrom": 1.985, "share_of_its_oxygens_on_Si": 0.12, "share_of_its_oxygens_on_Hf": 0.24}, "Zr": {"effective_coordination_number": 4.82, "oxygen_bond_angstrom": 2.048, "share_of_its_oxygens_on_Si": 0.35, "share_of_its_oxygens_on_Hf": 0.25}}, "Si_O_Si_bridges": 42, "oxygens_on_one_Si": 11, "O_O_bonds": 0}, "structure_from_the_learned_potentials": {"cell_angstrom": [10.5, 10.5, 30.0], "elements": "O O O O O O Si Si Si O O O Si O Si Si Si Si O O O O O Si O O O Si O O Si O O O Si O O O Si O O Si O O O O O Si Si O Si O O O O O Si O O Si O Si O Si Si Si O O Si O O O O Hf Hf O Hf Hf O O Hf O O O Hf O O O O O O O Hf O Hf O O O O O Hf Hf O O O Hf Hf Hf O Hf O Hf O O O Hf O Hf O O O O O Hf O O O O O Hf O O Hf O Hf O O O Hf O O Hf Hf O Zr O U O O O O O O Zr O U O O O O O U Zr Zr O U O O O O O O", "tags": "1100110000001101000110000111010110110110110000010000101110000101010101111222211212222121212221212122212221121111211212122121111222121111111122121111111111111111111111111111", "positions_angstrom": [[5.65, 8.225, 15.976], [2.958, 4.397, 10.186], [2.245, 6.961, 6.081], [9.739, 0.756, 5.294], [9.398, 6.476, 12.994], [7.806, 10.119, 9.522], [4.377, 3.445, 6.862], [8.325, 4.834, 6.642], [2.793, 5.748, 7.009], [3.972, 4.904, 6.23], [1.731, 2.239, 8.932], [9.006, 8.667, 5.622], [7.417, 4.994, 16.374], [4.748, 7.545, 13.113], [6.05, 4.673, 8.87], [9.177, 10.348, 10.428], [5.438, 9.182, 6.698], [8.047, 7.608, 6.419], [8.058, 1.578, 7.065], [3.336, 1.625, 10.862], [9.083, 3.916, 11.559], [2.16, 9.079, 7.831], [0.265, 2.458, 6.871], [9.608, 6.411, 8.653], [4.755, 3.789, 8.422], [7.07, 3.8, 9.782], [3.336, 7.0, 10.876], [8.902, 7.068, 14.489], [3.973, 8.956, 6.023], [7.334, 5.497, 11.758], [6.451, 1.424, 6.942], [4.692, 0.92, 13.049], [1.095, 2.975, 11.395], [10.213, 9.863, 7.501], [7.319, 3.914, 11.348], [3.907, 9.676, 18.912], [1.187, 9.284, 5.424], [5.341, 5.796, 9.769], [4.172, 0.406, 11.613], [9.506, 5.06, 7.755], [5.622, 4.645, 14.228], [3.438, 7.928, 12.214], [5.422, 9.258, 8.341], [1.712, 4.614, 7.481], [3.032, 2.526, 6.748], [6.487, 8.022, 6.292], [5.645, 2.652, 6.23], [3.684, 5.867, 9.812], [9.346, 2.083, 6.204], [3.34, 6.514, 8.321], [2.411, 8.58, 6.295], [6.914, 4.845, 7.489], [7.632, 6.116, 15.044], [8.411, 7.38, 8.028], [0.028, 9.528, 9.874], [8.859, 9.999, 11.96], [2.384, 2.837, 10.344], [0.404, 7.352, 8.424], [8.251, 6.157, 5.705], [1.647, 2.975, 7.503], [6.047, 0.08, 6.139], [8.94, 5.706, 11.686], [5.942, 1.275, 8.475], [10.068, 2.444, 11.608], [10.173, 9.781, 5.88], [6.196, 10.377, 9.297], [8.738, 3.546, 5.721], [3.51, 3.344, 13.048], [0.667, 8.96, 8.445], [3.357, 9.5, 11.776], [9.499, 6.179, 10.264], [5.467, 0.016, 10.709], [7.282, 3.892, 18.975], [2.12, 4.342, 23.174], [9.117, 4.336, 23.18], [0.368, 0.201, 22.882], [0.373, 6.926, 24.275], [8.625, 0.177, 19.359], [6.865, 1.226, 19.655], [7.371, 5.451, 22.895], [0.654, 7.944, 20.49], [7.371, 0.202, 22.889], [5.622, 5.782, 24.706], [0.352, 2.922, 22.691], [3.869, 1.673, 24.275], [9.153, 4.102, 20.985], [2.118, 0.533, 24.692], [2.44, 6.964, 20.277], [5.616, 2.97, 24.659], [2.187, 9.427, 21.033], [2.128, 8.226, 24.638], [3.887, 8.175, 22.686], [0.364, 1.674, 24.274], [8.465, 1.493, 17.765], [3.878, 6.928, 24.274], [2.328, 1.682, 20.235], [9.124, 8.223, 24.652], [4.737, 2.525, 18.797], [2.124, 5.786, 24.698], [2.111, 2.972, 24.641], [5.623, 9.588, 23.17], [3.984, 8.261, 20.511], [9.12, 0.528, 24.7], [3.872, 0.202, 22.88], [5.628, 8.224, 24.65], [7.474, 2.812, 20.684], [6.388, 2.138, 17.727], [5.622, 4.337, 23.183], [3.896, 4.866, 19.262], [2.084, 0.059, 19.042], [5.665, 3.987, 21.027], [5.88, 5.47, 19.248], [5.614, 0.527, 24.698], [0.967, 8.926, 18.833], [0.075, 6.402, 19.422], [7.367, 1.674, 24.282], [9.04, 1.521, 20.935], [9.119, 9.587, 23.173], [1.349, 8.99, 15.049], [9.126, 5.78, 24.704], [3.877, 2.923, 22.694], [9.811, 0.436, 15.6], [3.875, 5.45, 22.89], [5.507, 9.208, 17.634], [4.07, 2.573, 15.412], [9.298, 9.339, 17.671], [7.745, 6.375, 19.644], [9.11, 2.971, 24.658], [7.365, 2.921, 22.697], [2.121, 9.592, 23.166], [5.657, 9.353, 21.123], [0.369, 5.448, 22.889], [7.204, 8.059, 20.619], [0.119, 0.879, 19.269], [0.393, 2.562, 20.563], [8.845, 5.11, 17.095], [4.454, 7.291, 18.518], [0.496, 2.977, 15.706], [3.748, 3.17, 20.431], [5.748, 0.483, 16.948], [0.367, 8.173, 22.689], [7.375, 6.928, 24.281], [9.25, 5.047, 19.022], [7.377, 8.172, 22.692], [8.69, 0.253, 13.862], [7.086, 9.114, 18.89], [0.15, 9.117, 16.416], [1.894, 4.684, 17.367], [1.974, 4.009, 21.06], [6.972, 3.433, 16.179], [8.63, 8.656, 14.503], [3.536, 6.267, 15.616], [9.109, 9.058, 20.817], [1.728, 6.701, 14.808], [1.478, 4.834, 14.07], [1.925, 2.919, 14.21], [9.875, 1.871, 13.073], [1.666, 7.408, 16.946], [7.116, 1.229, 14.304], [1.457, 0.48, 17.166], [2.155, 7.495, 13.09], [5.393, 2.653, 14.019], [5.301, 6.667, 14.805], [10.388, 1.858, 17.17], [10.216, 6.899, 15.405], [2.728, 6.129, 18.072], [6.576, 2.857, 12.211], [10.452, 3.38, 18.772], [9.535, 1.49, 10.42], [5.52, 6.83, 20.745], [2.029, 1.127, 14.133], [6.179, 5.689, 17.195]]}, "structure_after_r2SCAN": {"cell_angstrom": [10.5, 10.5, 30.0], "elements": "O O O O O O Si Si Si O O O Si O Si Si Si Si O O O O O Si O O O Si O O Si O O O Si O O O Si O O Si O O O O O Si Si O Si O O O O O Si O O Si O Si O Si Si Si O O Si O O O O Hf Hf O Hf Hf O O Hf O O O Hf O O O O O O O Hf O Hf O O O O O Hf Hf O O O Hf Hf Hf O Hf O Hf O O O Hf O Hf O O O O O Hf O O O O O Hf O O Hf O Hf O O O Hf O O Hf Hf O Zr O U O O O O O O Zr O U O O O O O U Zr Zr O U O O O O O O", "tags": "1100110000001101000110000111010110110110110000010000101110000101010101111222211212222121212221212122212221121111211212122121111222121111111122121111111111111111111111111111", "positions_angstrom": [[5.779, 8.168, 15.86], [2.968, 4.377, 10.176], [2.245, 6.961, 6.081], [9.739, 0.756, 5.294], [9.466, 6.43, 12.965], [7.814, 10.123, 9.495], [4.377, 3.445, 6.862], [8.325, 4.834, 6.642], [2.793, 5.748, 7.009], [3.972, 4.904, 6.23], [1.731, 2.239, 8.932], [9.006, 8.667, 5.622], [7.466, 4.922, 16.26], [4.723, 7.502, 13.069], [6.05, 4.673, 8.87], [9.182, 10.348, 10.398], [5.438, 9.182, 6.698], [8.047, 7.608, 6.419], [8.058, 1.578, 7.065], [3.339, 1.577, 10.826], [9.108, 3.903, 11.517], [2.16, 9.079, 7.831], [0.265, 2.458, 6.871], [9.608, 6.411, 8.653], [4.755, 3.789, 8.422], [7.075, 3.802, 9.774], [3.316, 6.976, 10.848], [8.965, 7.024, 14.451], [3.973, 8.956, 6.023], [7.358, 5.472, 11.772], [6.451, 1.424, 6.942], [4.713, 0.856, 13.028], [1.117, 2.951, 11.392], [10.213, 9.863, 7.501], [7.332, 3.896, 11.34], [4.011, 9.636, 18.788], [1.187, 9.284, 5.424], [5.345, 5.794, 9.769], [4.173, 0.367, 11.594], [9.506, 5.06, 7.755], [5.664, 4.627, 14.187], [3.416, 7.903, 12.178], [5.422, 9.258, 8.341], [1.712, 4.614, 7.481], [3.032, 2.526, 6.748], [6.487, 8.022, 6.292], [5.645, 2.652, 6.23], [3.687, 5.848, 9.799], [9.346, 2.083, 6.204], [3.34, 6.514, 8.321], [2.411, 8.58, 6.295], [6.914, 4.845, 7.489], [7.691, 6.065, 14.967], [8.411, 7.38, 8.028], [0.039, 9.535, 9.867], [8.869, 9.983, 11.923], [2.41, 2.814, 10.336], [0.404, 7.352, 8.424], [8.251, 6.157, 5.705], [1.647, 2.975, 7.503], [6.047, 0.08, 6.139], [8.962, 5.678, 11.67], [5.942, 1.275, 8.475], [10.078, 2.432, 11.583], [10.173, 9.781, 5.88], [6.2, 10.372, 9.29], [8.738, 3.546, 5.721], [3.661, 3.268, 12.921], [0.667, 8.96, 8.445], [3.351, 9.47, 11.736], [9.492, 6.177, 10.252], [5.478, -0.006, 10.701], [7.391, 3.815, 18.857], [2.226, 4.283, 23.054], [9.223, 4.277, 23.06], [0.474, 0.142, 22.762], [0.48, 6.867, 24.155], [8.736, 0.121, 19.253], [6.972, 1.159, 19.561], [7.477, 5.392, 22.775], [0.733, 7.928, 20.365], [7.477, 0.143, 22.769], [5.729, 5.723, 24.586], [0.459, 2.864, 22.571], [3.976, 1.614, 24.155], [9.253, 4.058, 20.864], [2.224, 0.474, 24.572], [2.531, 6.935, 20.13], [5.723, 2.911, 24.539], [2.286, 9.386, 20.908], [2.234, 8.167, 24.518], [3.993, 8.116, 22.566], [0.47, 1.615, 24.154], [8.565, 1.446, 17.677], [3.984, 6.869, 24.154], [2.434, 1.647, 20.128], [9.23, 8.164, 24.532], [4.846, 2.469, 18.706], [2.23, 5.727, 24.578], [2.218, 2.913, 24.521], [5.73, 9.528, 23.05], [4.09, 8.229, 20.395], [9.226, 0.469, 24.58], [3.979, 0.143, 22.76], [5.734, 8.165, 24.53], [7.593, 2.749, 20.575], [6.495, 2.067, 17.644], [5.729, 4.278, 23.062], [3.99, 4.807, 19.111], [2.2, 0.028, 18.934], [5.774, 3.939, 20.904], [5.986, 5.382, 19.144], [5.721, 0.468, 24.578], [1.076, 8.894, 18.707], [0.133, 6.394, 19.305], [7.473, 1.615, 24.162], [9.158, 1.472, 20.823], [9.225, 9.528, 23.053], [1.375, 8.966, 14.942], [9.232, 5.721, 24.584], [3.984, 2.864, 22.573], [9.886, 0.386, 15.544], [3.981, 5.391, 22.77], [5.607, 9.159, 17.503], [3.961, 2.545, 15.284], [9.372, 9.277, 17.612], [7.834, 6.292, 19.542], [9.217, 2.912, 24.538], [7.472, 2.862, 22.577], [2.228, 9.533, 23.046], [5.758, 9.298, 21.007], [0.476, 5.389, 22.769], [7.303, 7.992, 20.495], [0.237, 0.828, 19.165], [0.503, 2.512, 20.454], [8.895, 5.008, 16.983], [4.524, 7.263, 18.364], [0.596, 2.926, 15.631], [3.848, 3.129, 20.318], [5.837, 0.439, 16.829], [0.474, 8.114, 22.569], [7.482, 6.869, 24.161], [9.352, 4.994, 18.899], [7.483, 8.113, 22.572], [8.735, 0.221, 13.824], [7.155, 9.046, 18.78], [0.242, 9.083, 16.36], [1.875, 4.739, 17.326], [2.076, 3.974, 20.935], [6.99, 3.364, 16.063], [8.696, 8.609, 14.464], [3.583, 6.224, 15.576], [9.21, 9.006, 20.705], [1.769, 6.654, 14.745], [1.571, 4.788, 14.004], [1.956, 2.86, 14.048], [9.875, 1.887, 13.053], [1.731, 7.397, 16.826], [7.152, 1.166, 14.254], [1.56, 0.44, 17.055], [2.115, 7.471, 13.019], [5.41, 2.603, 13.978], [5.345, 6.608, 14.727], [10.492, 1.824, 17.08], [10.268, 6.833, 15.375], [2.825, 6.13, 17.977], [6.629, 2.81, 12.191], [10.547, 3.331, 18.672], [9.544, 1.488, 10.392], [5.605, 6.788, 20.59], [2.007, 1.086, 13.819], [6.24, 5.612, 17.097]]}, "run_times": ["melt and quench of 2 cells with the learned potential PET-MAD, 64 runs (172 atoms): 4,223 to 6,069 s each on 4 vCPUs (AMD EPYC).", "r²SCAN relaxation, 127 runs (172 atoms): 439 to 5,403 s each on 16 vCPUs (AMD EPYC, Intel Xeon).", "HSE06 single point, 4 runs (172 atoms): 706 to 1,193 s each on 16 vCPUs (AMD EPYC, Intel Xeon)."]}